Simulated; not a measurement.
{"formula": "SrSiO3", "space_group": "P2_1/c", "property": "point defect", "of": {"defect": "interstitial Sr"}, "method": {"name": "HSE06 supercell at one k-point, with the atoms held where r²SCAN left them after a search in PBEsol, and corrected for its size", "program": "VASP 6.6.1, with our DFT code for the band gap and the permittivities, and pydefect 0.10.1 for the correction"}, "notes": ["Charges from +2 to −2 were calculated, in a supercell of 80 atoms whose images lie 9.6 Å apart. There, at one mean-value k-point, away from Γ, VASP relaxed twelve defect structures with PBEsol, and then, with r²SCAN, the best at each charge that the defect held. A relaxation stops, often at its first step in the second functional, once it is predicted to gain under 4 meV more in the first or 8 meV in the second, and that gain is counted. One that runs out of steps may have up to 50 meV left. The size correction (after Kumagai and Oba) uses a static permittivity of 7.5 to 10.2 by axis.", "Only its likeliest places were calculated, so a lower one may have been missed. Only the nearest neighbours are listed, so longer bonds may be left out.", "The remaining notes are on the crystal's structure and ground state.", "The measured crystal that matches it was made under high pressure, and may be only metastable at normal pressure.", "A real form can lie above another if it is made at high pressure or temperature. DFT can also misrank two forms, as r²SCAN puts rutile above anatase, and hcp Co above bcc.", "The gap in r²SCAN is typically 20 to 30% too narrow, by our tests."], "caution": "Some of these results are doubtful; see the notes after them.", "structure": {"cell": {"a": 7.476, "b": 6.079, "c": 13.487, "beta": 117}, "sites": [["Sr", "4e", 0.2151, 0.0994, 0.1256], ["Sr", "4e", 0.2565, 0.5907, 0.3404], ["Si", "4e", 0.1586, 0.0881, 0.4081], ["Si", "4e", 0.4505, 0.6498, 0.1183], ["O", "4e", 0.0122, 0.6163, 0.8529], ["O", "4e", 0.0564, 0.176, 0.8997], ["O", "4e", 0.3072, 0.0898, 0.3441], ["O", "4e", 0.318, 0.0596, 0.5422], ["O", "4e", 0.3979, 0.629, 0.5471], ["O", "4e", 0.4333, 0.6737, 0.2312]], "relaxed_in": "r²SCAN", "starting_structure": "a measured one from the Crystallography Open Database"}, "values": {"host_band_gap_eV": 6.51, "stable_charges": [2, 1, 0], "further_charges_may_be_stable": true, "transition_levels": [{"charges": "+2/+1", "above_valence_band_eV": 4.93, "below_conduction_band_eV": 1.58}, {"charges": "+1/0", "above_valence_band_eV": 4.94, "below_conduction_band_eV": 1.56}]}, "ground_state": {"method": "r²SCAN", "program": "our DFT code", "energy_above_hull_meV_per_atom": 26, "magnetic_order": "none"}, "notes_on_the_results": {"notes": ["VASP then ran HSE06 on five of the defect's structures and on the perfect cell, with the atoms held. Those are the states that were stable in r²SCAN or might become so, and the hybrid hasn't tested any other charge. The valence-band top is the perfect cell's highest level, moved by r²SCAN's step from its k-point to the true top, and the gap of 6.5 eV is HSE06's by our DFT code.", "The study in r²SCAN has these doubts. A charge more negative than 0 would be unusual for this defect, and isn't counted. Whether a charge more negative than 0 is stable isn't known, since that turns on an energy that this method can't give. The hybrid ran only on its structures, so a level beside a charge of −1 isn't settled here either.", "As the Fermi level rises through the gap, the defect's charge seems to go from +2 to +1, then 0, then −2. (+2/+1) lies 4.93 eV above the valence-band top and 1.58 eV below the conduction-band bottom. (+1/0) lies 4.94 eV above the valence-band top and 1.56 eV below the conduction-band bottom. (0/−2) isn't settled, and came out 6.15 eV above the valence-band top and 0.36 eV below the conduction-band bottom. It takes more than one electron at once, but there the charge −1 lies 0.04 eV higher, so near that a negative U isn't shown.", "Counting from the valence-band top, the study from r²SCAN's energies, in the same gap, has (+2/+1) at 4.88 eV; (+1/0) at 4.88 eV; (0/−1) at 6.13 eV; (−1/−2) at 6.15 eV. Not all of that study's levels are settled.", "At a charge of +2, it has 7 O at 2.35 to 2.72 Å and 3 Si at 2.62 to 2.78 Å. At a charge of +1, with one unpaired electron and 84% of the atoms' spin on three Sr, it has 7 O at 2.42 to 2.76 Å and 3 Si at 2.63 to 2.80 Å, and 2 O atoms have moved 0.6 to 0.8 Å away from it. At a charge of 0, it has 6 O at 2.42 to 2.78 Å and 3 Si at 2.65 to 2.77 Å, and 2 O atoms have moved 1.0 to 1.2 Å away from it. At a charge of −2, it has 6 O at 2.33 to 2.74 Å and 1 Si at 2.77 Å, and 3 O atoms have moved 1.3 to 1.6 Å off their sites.", "At a charge of −2 the defect has more electrons than its kind usually holds. The extra electrons may be trapped on the host's atoms beside it, and no run shows whether they would be lower if trapped far away.", "The charge +1 is stable by only 0.01 eV, which is within this method's error, so it may not be stable at all. HSE06 often makes so wide a gap too narrow, by a few tenths of an eV or, in the widest, by over 2 eV, so levels may lie further from one edge or both than is given, and one just inside the true gap may be missed.", "The remaining notes are on the crystal's structure and ground state.", "The crystal lies 26 meV per atom above another structure of this formula, a measured one (COD 2006166) in space group C2/c."], "on_the_method": {"known_error": "This sort of defect wasn't checked systematically, but donors' levels deeper than 0.1 eV were 0.3 eV from measured ones on average, and anion vacancies' 0.5 eV."}}, "run_times": {"this_property": ["Our DFT code, r²SCAN single point (40 atoms, 18 k-points): 12 s on 4 vCPUs (AMD EPYC 9R45).", "Our DFT code, HSE06 single point with band energies (40 atoms, 12 k-points, bands at 1 k-point): 93 s on 16 vCPUs (Intel Xeon).", "Our DFT code, r²SCAN single point with band energies (40 atoms, 36 k-points, bands at 4 k-points): 27 s on 4 vCPUs (Intel Xeon 6975P-C).", "Our DFT code, r²SCAN DFPT Γ-point phonons, permittivity and Born charges with their ground state (40 atoms, 18 k-points, further k-points of its own for the field's response): 2.2 min on 16 vCPUs (AMD EPYC).", "pydefect, finite-size charge corrections, 18 runs: 2 to 3 s each on 4 vCPUs, summing to 49 s.", "Its runs, timed or not, include those on the perfect crystal, and the semilocal search for the defect's structures."]}}